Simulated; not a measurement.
{"formula": "C6H5ClIN", "space_group": "P2_12_12_1", "property": "orbital make-up of the electronic states", "method": {"name": "r²SCAN+rVV10, with Löwdin's projections of the states", "program": "our DFT code", "known_error": "In our tests on 61 crystals, our DFT code and VASP agreed within 0.05 eV on a centre and 1 point on a share nine times in ten, but another choice of orbitals often changes a share by 10 to 60% of itself, and typically moves a centre by 0.1 eV, or by 0.3 for an early metal's d and 0.7 for a metal's p."}, "notes": ["Our DFT code projects the states on free atoms' orbitals, made orthogonal by Löwdin's method, and our own script averages over energy, so counts and shares are approximate.", "A shell's centre is the mean energy of the middle 80% of its filled states, over all its element's atoms, and its marks are the means around their 10% and 90% points. Its count includes its share of the bonds, so a formally empty shell has one too.", "What a shell has below the lowest energy that is counted, as in the 2s bands of N, O and F, is left out, so its count can be short.", "Energies are from the valence-band top, and states are counted down to −12 eV. A shell may have gaps between its marks, so its centre is a mean and needn't be a level. Weight in a distant band can pull a mark far out, and the centre too.", "The shares of the highest filled and the lowest empty state are means over any states that are degenerate with them. Those within 0.3 eV can differ, since a flatter band nearby can outweigh that state.", "The rest of the states lies in shells that aren't named, such as most elements' outer s, or in no orbital, as between the atoms.", "These states are calculated without spin–orbit coupling, which would split I 5p.", "The remaining notes are on the crystal's structure and ground state.", "In a crystal of molecules, the gap in r²SCAN+rVV10 was typically 35 to 45% narrower than by G₀W₀ in our tests."], "values": {"filled_shells": {"C 2p": {"electrons_per_atom": 2.7, "centre_eV": -5.28, "lower_mark_eV": -9.7, "upper_mark_eV": -1.3}, "H 1s": {"electrons_per_atom": 0.6, "centre_eV": -6.79, "lower_mark_eV": -10.0, "upper_mark_eV": -4.1}, "N 2p": {"electrons_per_atom": 4.1, "centre_eV": -5.77, "lower_mark_eV": -9.2, "upper_mark_eV": -0.9}, "I 5p": {"electrons_per_atom": 4.9, "centre_eV": -2.22, "lower_mark_eV": -5.0, "upper_mark_eV": -1.0}, "Cl 3p": {"electrons_per_atom": 5.1, "centre_eV": -3.77, "lower_mark_eV": -7.0, "upper_mark_eV": -2.1}}, "shares_within_0.3_eV_of_the_valence_band_top_percent": {"C 2p": 52, "N 2p": 26, "I 5p": 11, "Cl 3p": 8, "H 1s": 1, "the rest": 2}, "shares_within_0.3_eV_of_the_conduction_band_bottom_percent": {"C 2p": 49, "I 5p": 22, "H 1s": 3, "Cl 3p": 2, "N 2p": 1, "the rest": 22}, "shares_of_the_highest_filled_state_percent": {"C 2p": 50, "N 2p": 28, "I 5p": 12, "Cl 3p": 8, "the rest": 2}, "shares_of_the_lowest_empty_state_percent": {"C 2p": 46, "I 5p": 23, "H 1s": 3, "Cl 3p": 3, "N 2p": 1, "the rest": 24}}, "structure": {"cell": {"a": 4.093, "b": 11.256, "c": 15.711}, "sites": [["C", "4a", 0.0227, 0.0363, 0.4771], ["C", "4a", 0.0422, 0.5929, 0.1685], ["C", "4a", 0.0789, 0.1171, 0.412], ["C", "4a", 0.1511, 0.4305, 0.0364], ["C", "4a", 0.2142, 0.4892, 0.1847], ["C", "4a", 0.2333, 0.5906, 0.6191], ["H", "4a", 0.0933, 0.6708, 0.631], ["H", "4a", 0.1134, 0.711, 0.4862], ["H", "4a", 0.2161, 0.1977, 0.4236], ["H", "4a", 0.19, 0.5286, 0.7477], ["H", "4a", 0.2012, 0.3773, 0.9133], ["N", "4a", 0.1985, 0.3457, 0.9737], ["I", "4a", 0.2032, 0.0791, 0.5983], ["Cl", "4a", 0.0203, 0.1962, 0.2505]], "relaxed_in": "r²SCAN+rVV10", "starting_structure": "a measured one from the Crystallography Open Database"}, "ground_state": {"method": "r²SCAN+rVV10", "program": "our DFT code", "energy_above_hull_meV_per_atom": 293, "magnetic_order": "none"}, "run_times": {"this_property": ["Our DFT code, r²SCAN+rVV10 single point with density of states (56 atoms, 54 k-points, 280-point k-mesh for the density of states): 3.5 min on 16 vCPUs (Intel Xeon)."]}}